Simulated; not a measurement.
{"formula": "La6MgAg5", "space_group": "Immm", "property": "relaxed structure and formation energy", "method": {"name": "r²SCAN", "program": "dft", "known_error": "On alloys and other crystals with few anions or none in our tests, it missed measured formation enthalpies by 0.05 eV per atom and volumes by 1.5% on average. Its competing phases and elements may have used any of our builds. Put on one zero, their energies agreed within 0.13 meV per atom in nine of ten, but about one magnetic run in fifty ended in another state."}, "notes": ["A learned potential took the relaxation's first steps, and DFT finished it. No distortion of lower symmetry was looked for, except any that an order of spins or orbitals brings, so the crystal may be unstable against one.", "The hull is built from a list of measured and predicted phases of these elements, in the same method. Most of those were relaxed by a learned potential and then loosely by DFT, which in a few left the potential's cell as it was.", "In our tests the cohesive energies of 22 transition metals missed by 0.4 eV per atom on average, and a compound carries its elements' errors in proportion.", "The states at the Fermi level are averaged over about 0.1 eV.", "A label such as La1 counts that element's sites, in the structure's order.", "The formation energy is relative to double hcp La, hcp Mg and fcc Ag.", "Our list of phases has no other structure of this formula, so none was compared."], "values": {"formation_energy_eV_per_atom": -0.229, "energy_above_hull_meV_per_atom": 18, "cohesive_energy_eV_per_atom": 3.53, "band_gap_eV": 0.0, "states_at_fermi_level_per_eV_per_atom": 0.8, "unenhanced_sommerfeld_coefficient_mJ_per_K2_per_mol_of_atoms": 1.88, "density_g_per_cm3": 6.84, "volume_Å3_per_atom": 28.25, "magnetic_order": "none", "dimensions_of_bonding": 3, "is_polar": false, "nearest_neighbours_Å": {"La–Ag": 3.18, "La–Mg": 3.39}, "neighbours": {"La1": "6 Ag (2 at 3.18, 2 at 3.25 and 2 at 3.26 Å), 2 Mg at 3.39 Å and 5 La (1 at 3.63 and 4 at 3.89 Å)", "La2": "7 Ag at 3.27 to 3.46 Å, 1 Mg at 3.43 Å and 6 La at 3.69 to 3.94 Å", "Mg": "8 La (4 at 3.39 and 4 at 3.43 Å) and 4 Ag at 3.63 Å", "Ag1": "8 La (4 at 3.25 and 4 at 3.39 Å)", "Ag2": "8 La (2 at 3.18, 4 at 3.36 and 2 at 3.46 Å) and 2 Mg at 3.63 Å", "Ag3": "8 La (2 at 3.26, 2 at 3.27 and 4 at 3.30 Å) [cube]"}, "shortest_distances_of_other_pairs_Å": {"Ag–Ag": 3.82}, "lowest_mixture_of_other_formulas": [{"formula": "LaAg", "space_group": "Pnma", "share_of_atoms": 0.708, "formation_energy_eV_per_atom": -0.268, "structure_is_by_analogy": true}, {"formula": "LaMgAg", "space_group": "P-62m", "share_of_atoms": 0.188, "formation_energy_eV_per_atom": -0.268, "structure_is_from": "the Materials Project"}, {"formula": "La4Mg", "space_group": "I4/mmm", "share_of_atoms": 0.104, "formation_energy_eV_per_atom": -0.065, "structure_is_from": "the Materials Project"}], "energy_above_that_mixture_meV_per_atom": 18}, "structure": {"cell": {"a": 5.388, "b": 7.74, "c": 16.262}, "sites": [["La", "4g", 0, 0.2657, 0], ["La", "8l", 0, 0.2453, 0.3273], ["Mg", "2b", 0, 0.5, 0.5], ["Ag", "2c", 0.5, 0.5, 0], ["Ag", "4i", 0, 0, 0.1494], ["Ag", "4j", 0.5, 0, 0.3332]], "relaxed_in": "r²SCAN", "before_relaxation": {"source": "a calculated one from the Alexandria database", "space_group": "Immm", "cell": {"a": 5.429, "b": 7.687, "c": 16.354}, "sites": [["La", "4g", 0, 0.264, 0], ["La", "8l", 0, 0.2455, 0.3283], ["Mg", "2b", 0, 0.5, 0.5], ["Ag", "2c", 0.5, 0.5, 0], ["Ag", "4i", 0, 0, 0.1515], ["Ag", "4j", 0.5, 0, 0.3328]]}}, "notes_on_the_results": {"notes": ["The relaxed crystal is itself among the listed phases, one from Alexandria.", "No lower state came from starting with parallel or opposed spins."]}, "run_times": {"relaxation_and_ground_state": ["The learned potential PET-MAD, first guess at the structure, which DFT may not use (12 atoms): 13 s on 4 vCPUs (AMD EPYC).", "r²SCAN single point, 3 runs (12 atoms): from 21 s (120 k-points, light settings) to 44 s (243 k-points) on 4 vCPUs (AMD EPYC), summing to 93 s.", "r²SCAN single point, 8 runs (spin-polarised, light settings): from 12 s (12 atoms, 120 k-points) to 27 s (24 atoms, 60 k-points) on 16 vCPUs (AMD EPYC), summing to 2.1 min.", "r²SCAN relaxation (12 atoms, 135 k-points, 5 steps): 16 s on 16 vCPUs (AMD EPYC).", "r²SCAN single point with band energies (12 atoms, 135 k-points, bands at 110 k-points): 16 s on 16 vCPUs (AMD EPYC).", "Together these used 49 vCPU-minutes."]}}